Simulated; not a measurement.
{"formula": "Sr6AgN", "space_group": "C2/m", "property": "relaxed structure and formation energy", "method": {"name": "r²SCAN+rVV10", "program": "dft", "known_error": "On layered crystals in our tests, it missed measured formation enthalpies by 0.08 eV per atom and volumes by 1.9% on average. Its competing phases and elements may have used any of our builds. Put on one zero, their energies agreed within 0.13 meV per atom in nine of ten, but about one magnetic run in fifty ended in another state."}, "notes": ["A learned potential took the relaxation's first steps, and DFT finished it. No distortion of lower symmetry was looked for, except any that an order of spins or orbitals brings, so the crystal may be unstable against one.", "The hull is built from a list of measured and predicted phases of these elements, in the same method. Most of those were relaxed by a learned potential and then loosely by DFT, which in a few left the potential's cell as it was.", "In our tests the cohesive energies of 22 transition metals missed by 0.4 eV per atom on average, and a compound carries its elements' errors in proportion.", "The states at the Fermi level are averaged over about 0.1 eV.", "A label such as Sr1 counts that element's sites, in the structure's order.", "The formation energy is relative to fcc Sr (ferromagnetic in r²SCAN+rVV10, unlike the real metal; the moments lower that metal by about 8 meV per Sr atom), fcc Ag and N₂ molecules.", "Our list of phases has no other structure of this formula, so none was compared."], "caution": "Some of these results are doubtful; see the notes after them.", "values": {"formation_energy_eV_per_atom": -0.273, "energy_above_hull_meV_per_atom": 65, "cohesive_energy_eV_per_atom": 2.73, "band_gap_eV": 0.0, "states_at_fermi_level_per_eV_per_atom": 0.6, "unenhanced_sommerfeld_coefficient_mJ_per_K2_per_mol_of_atoms": 1.42, "density_g_per_cm3": 3.42, "volume_Å3_per_atom": 39.32, "magnetic_order": "ferromagnetic", "kind_of_order_is_decided_in_this_method": false, "net_moment_μB_per_formula_unit": 0.63, "dimensions_of_bonding": 2, "is_polar": false, "nearest_neighbours_Å": {"Sr–N": 2.61, "Sr–Ag": 3.19}, "neighbours": {"Sr1": "1 N at 2.61 Å and 1 Ag at 3.24 Å (N–Sr–Ag 170°)", "Sr2": "1 N at 2.64 Å and 1 Ag at 3.19 Å (N–Sr–Ag 98°)", "Ag": "6 Sr (4 at 3.19 and 2 at 3.24 Å) [octahedron, angles 72 to 108°]", "N": "6 Sr (2 at 2.61 and 4 at 2.64 Å) [NSr₆ octahedron]"}, "shortest_distances_of_other_pairs_Å": {"Sr–Sr": 3.7}, "lowest_mixture_of_other_formulas": [{"formula": "Sr2N", "space_group": "R-3m", "share_of_atoms": 0.375, "formation_energy_eV_per_atom": -0.724, "structure_is_from": "the Materials Project"}, {"formula": "Sr3Ag2", "space_group": "R-3", "share_of_atoms": 0.312, "formation_energy_eV_per_atom": -0.211, "structure_is_from": "the Materials Project"}, {"formula": "Sr", "share_of_atoms": 0.312}], "energy_above_that_mixture_meV_per_atom": 65}, "structure": {"cell": {"a": 7.521, "b": 12.272, "c": 7.084, "beta": 105.81}, "sites": [["Sr", "4i", 0.2497, 0, 0.6933], ["Sr", "8j", 0.1845, 0.348, 0.7381], ["Ag", "2a", 0, 0, 0], ["N", "2d", 0, 0.5, 0.5]], "relaxed_in": "r²SCAN+rVV10", "before_relaxation": {"source": "a calculated one from the Alexandria database", "space_group": "C2/m", "cell": {"a": 7.519, "b": 12.442, "c": 7.186, "beta": 105.83}, "sites": [["Sr", "4i", 0.2537, 0, 0.6997], ["Sr", "8j", 0.1899, 0.3476, 0.7355], ["Ag", "2a", 0, 0, 0], ["N", "2d", 0, 0.5, 0.5]]}}, "notes_on_the_results": {"notes": ["The strongest bonds, judged by their lengths, form layers, and the shortest contact between those is Sr–Sr at 4.30 Å.", "The magnetic order is undecided, since no order with opposed spins was tried. DFT often gives a metal weak moments that the real one lacks, so this one's may not be real.", "The Sr–Sr contact of 4.30 Å isn't counted as a bond, but is at most 5% longer than the bonds in Sr metal, so the crystal's bonding may well be three-dimensional after all."]}, "run_times": {"relaxation_and_ground_state": ["The learned potential PET-MAD, first guess at the structure, which DFT may not use (8 atoms): 10 s on 4 vCPUs (AMD EPYC).", "r²SCAN+rVV10 single point, 2 runs (8 atoms): 8 s (5×5×5 k-mesh, light settings) and 29 s (30 k-points, spin-polarised) on 4 vCPUs (AMD EPYC).", "r²SCAN+rVV10 single point, 2 runs (8 atoms, 5×5×5 k-mesh, spin-polarised, light settings): 11 to 15 s each on 16 vCPUs (AMD EPYC).", "r²SCAN+rVV10 relaxation, 4 runs (8 atoms): from 15 s (150 k-points, 5 steps) to 51 s (288 k-points, spin-polarised, 4 steps) on 16 vCPUs (AMD EPYC), summing to 2.1 min.", "r²SCAN+rVV10 single point with band energies (8 atoms, 288 k-points, bands at 209 k-points, spin-polarised): 34 s on 16 vCPUs (AMD EPYC).", "Together these used 54 vCPU-minutes."]}}